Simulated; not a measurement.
{"formula": "Hf2SbTe2", "space_group": "P2_1/m", "property": "plasma frequency and Fermi velocity", "method": {"name": "r²SCAN+rVV10", "program": "The DFT code and BoltzTraP2 26.3.1", "known_error": "In our tests on 28 metals, its plasma frequencies missed the measured ones by 13% in the median and were mostly too high, most of all in the magnets Fe and FeSn, at 1.7 and 2.6 times the measured."}, "notes": ["BoltzTraP2 interpolated the bands from 1513 irreducible k-points. The sums over the Fermi surface are at 300 K, without spin–orbit coupling. The plasma frequency is Drude's, unscreened. All electrons are taken to have one mean free path λ, which isn't calculated. Correlations that make electrons heavier are left out."], "structure": {"cell": {"a": 7.086, "b": 4.002, "c": 10.171, "beta": 104.45}, "sites": [["Hf", "2e", 0.129, 0.25, 0.1578], ["Hf", "2e", 0.256, 0.25, 0.4941], ["Sb", "2e", 0.9934, 0.25, 0.6739], ["Te", "2e", 0.5297, 0.25, 0.3245], ["Te", "2e", 0.7362, 0.25, 0.9992]], "relaxed_in": "r²SCAN+rVV10", "starting_structure": "a calculated one from the Alexandria database"}, "values": {"plasma_frequency_eV": 2.78, "rms_fermi_velocity_1e5_m_per_s": 4.11, "resistivity_times_mean_free_path_1e-16_ohm_m2": 27.7, "lowest_plasma_frequency_eV": 1.69, "highest_plasma_frequency_eV": 3.84, "resistivity_times_mean_free_path_along_best_axis_1e-16_ohm_m2": 15.1, "resistivity_times_mean_free_path_along_worst_axis_1e-16_ohm_m2": 68.3}, "ground_state": {"method": "r²SCAN+rVV10", "program": "dft", "energy_above_hull_meV_per_atom": 43, "magnetic_order": "none"}, "notes_on_the_results": {"notes": ["The plasma frequency is 3.84 eV along b, 2.38 at 6° from a and 1.69 at 6° from the normal to the ab plane, with a root mean square of 2.78. On their own k-mesh, these sums have 0.49 states per eV and atom at the Fermi level.", "The resistivity times λ is 15.1 × 10⁻¹⁶ Ω m² along b, 36.4 at 3° from the normal to the bc plane and 68.3 at 3° from c, with a harmonic mean of 27.7."]}, "run_times": {"this_property": ["r²SCAN+rVV10 single point with band energies, 7 runs (10 atoms, 150 k-points): from 21 s (bands at 544 k-points) to 78 s (bands at 1,513 k-points) on 16 vCPUs, summing to 4.3 min.", "BoltzTraP2, band interpolation and Boltzmann transport, 4 runs (10 atoms, 6 bands): from 2 s (84 irreducible k-points) to 9 s (1,513 irreducible k-points) on 4 vCPUs (AMD EPYC), summing to 17 s.", "Together these used 70 vCPU-minutes."]}}